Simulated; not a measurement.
{"formula": "Ca2Pd2Sn", "space_group": "Fdd2", "property": "band gap", "method": {"name": "HSE06, without phonons or spin–orbit coupling, but for the values that name the coupling", "program": "dft", "known_error": "In our tests HSE06 closed several narrow gaps, of up to 0.3 eV, and an optical one of 0.75 eV. A zero can also be false where the real crystal has a lower symmetry."}, "structure": {"cell": {"a": 10.145, "b": 16.155, "c": 5.66}, "sites": [["Ca", "16b", 0.0812, 0.2017, 0], ["Pd", "16b", 0.0825, 0.1248, 0.5104], ["Sn", "8a", 0, 0, 0.2397]], "relaxed_in": "r²SCAN", "starting_structure": "a guess, made by putting other elements into another crystal's structure, and relaxing or resizing it with learned potentials"}, "values": {"band_gap_eV": 0.0, "band_gap_with_spin_orbit_eV": 0.0}, "ground_state": {"method": "r²SCAN", "program": "dft", "energy_above_hull_meV_per_atom": 0, "band_gap_eV": 0.0, "band_gap_with_spin_orbit_eV": 0.0, "magnetic_order": "none"}, "notes_on_the_results": {"notes": ["The valence and conduction bands overlap, by at least 0.35 eV.", "When HSE06 is made self-consistent with spin–orbit coupling, any gap is still under 0.05 eV."]}, "run_times": {"this_property": ["HSE06 single point with band energies (10 atoms, 75 k-points, bands at 13 k-points): 49 s on 16 vCPUs (AMD EPYC).", "HSE06+SOC single point with band energies (10 atoms, 75 k-points, bands at 2 k-points): 3.1 min on 32 vCPUs (AMD EPYC).", "Together these used 1.9 vCPU-hours."]}}